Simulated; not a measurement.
{"formula": "Hf3RuN", "space_group": "Cmcm", "property": "electric field gradients and quadrupole couplings", "method": {"name": "r²SCAN", "program": "dft", "known_error": "In our tests on 74 crystals, 83 quadrupole couplings of various elements lay typically 10% from the measured ones, and within 25% four times in five, though small ones can be far off."}, "notes": ["The gradients are for atoms at rest. Vzz is the tensor's principal value of largest size. A coupling is the size of eQVzz/h, for the isotope's tabulated quadrupole moment Q (Stone, IAEA, INDC(NDS)-0833, 2021). A site's number counts its element's sites in the structure's order.", "Spin–orbit coupling is left out, which can move the gradients at and beside Hf. In our tests it moved some heavy elements' by next to nothing, and Bi's in Bi₂Se₃ by over half."], "caution": "Some of these results are doubtful; see the notes after them.", "structure": {"cell": {"a": 3.25, "b": 11.496, "c": 8.665}, "sites": [["Hf", "4c", 0, 0.055, 0.25], ["Hf", "8f", 0, 0.3682, 0.0583], ["Ru", "4c", 0, 0.7432, 0.25], ["N", "4a", 0, 0, 0]], "relaxed_in": "r²SCAN", "starting_structure": "a calculated one, made by putting other elements into a structure from the Materials Project or the Crystallography Open Database and relaxing it with the learned potential PET-OMat"}, "values": {"sites": {"Hf1": {"Vzz_1e21_V_per_m2": 19.1, "asymmetry": 0.01, "isotope": "177Hf", "quadrupole_coupling_size_MHz": 1558, "highest_NQR_line_MHz": 334}, "Hf2": {"Vzz_1e21_V_per_m2": 11.4, "asymmetry": 0.65, "isotope": "177Hf", "quadrupole_coupling_size_MHz": 930, "highest_NQR_line_MHz": 190}, "Ru": {"Vzz_1e21_V_per_m2": 7.74, "asymmetry": 0.69, "isotope": "101Ru", "quadrupole_coupling_size_MHz": 86.1, "highest_NQR_line_MHz": 24.0}, "N": {"Vzz_1e21_V_per_m2": 0.75, "asymmetry": 0.65, "Vzz_axis": "along a", "isotope": "14N", "quadrupole_coupling_size_MHz": 0.37, "highest_NQR_line_MHz": 0.337}}}, "ground_state": {"method": "r²SCAN", "program": "dft", "energy_above_hull_meV_per_atom": 62, "magnetic_order": "none"}, "notes_on_the_results": {"notes": ["By Löwdin's projections, N's p orbital along the axis of Vzz holds 1.40 electrons, and the two across it 1.42 each on average. These counts move charge from anions to cations, so they compare only between sites with like neighbours, and to about 0.03 electron. In our tests an imbalance of under 0.2 electron followed the gradient poorly.", "At Hf1, Hf2 and Ru, a coarser mesh of k-points may change the gradient by up to a quarter, or by 0.04 × 10²¹ V/m² where it is small."]}, "run_times": {"this_property": ["r²SCAN single point with electric field gradients, 2 runs (10 atoms): 18 s (1,176 k-points) and 56 s (2,430 k-points) on 16 vCPUs.", "r²SCAN single point (10 atoms, 600 k-points): 69 s on 4 vCPUs (AMD EPYC).", "Together these used 24 vCPU-minutes."]}}